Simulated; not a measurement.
{"formula": "Pt3Bi4Te2", "space_group": "P31m", "property": "optical response and colour of a metal", "method": {"name": "r²SCAN+rVV10", "program": "dft", "known_error": "In our tests on 21 metals, its reflectance near 633 nm missed the measured one by 4 percentage points in the median, but by 19 to 28 in copper, TiN and AuAl₂, and in an earlier test by 38 in VN."}, "notes": ["The spectrum is that of independent particles, without local fields or spin–orbit coupling. The free electrons' damping isn't calculated, but taken as 0.1 eV. The transitions between bands are smeared by 0.1 eV, and their lifetimes, which would smooth peaks and dips, are left out.", "A reflectance is a flat surface's at normal incidence, and the colour is that of its mirror reflection in daylight. They and ε are means over polarisations. The film is free-standing and has that mean ε, and the sunlight is AM1.5G. The sphere is far smaller than the wavelength, and a value for a range is a mean over photon energy. The dip is the lowest clear local minimum from 390 to 750 nm, and its place is only rough.", "Local fields would change ε most for light polarised perpendicular to its layers.", "The lowest plasmon is taken as the first energy at which ε₁ rises through zero with an ε₂ under 2, or under 5 if that zero is sharp. The strongest peak of energy loss can lie far higher. Over 8 eV ε₁ often grazes zero, so the plasmon can be many eV wide, and another zero could have counted. Its energy hasn't been tested against measurement."], "structure": {"cell": {"a": 7.07, "c": 5.463}, "sites": [["Pt", "3c", 0.3393, 0, 0], ["Bi", "1a", 0, 0, 0.2545], ["Bi", "3c", 0.6788, 0, 0.7325], ["Te", "2b", "1/3", "2/3", 0.2402]], "relaxed_in": "r²SCAN+rVV10", "starting_structure": "a calculated one, made by putting other elements into a structure from the Materials Project or the Crystallography Open Database and relaxing it with the learned potential PET-OMat"}, "values": {"unscreened_plasma_energy_of_free_electrons_eV": 4.89, "least_unscreened_plasma_energy_over_polarisations_eV": 4.43, "polarisation_of_plasmon_and_onset": "across c", "lowest_plasmon_eV": 16.92, "interband_onset_eV": null, "reflectance_percent": {"450 nm": 62, "550 nm": 57, "633 nm": 56, "650 nm": 58}, "permittivity_at_633_nm": {"ε1": -3.6, "ε2": 18}, "dip_in_reflectance": {"wavelength_nm": 610, "reflectance_percent": 55}, "interband_ε2": {"0.5 eV": 117, "0.75 eV": 57, "1 eV": 41, "1.25 eV": 24, "1.5 eV": 22, "2 eV": 18, "3 eV": 13, "5 eV": 5.9}, "plasmonic_quality_−ε1/ε2_at_633_nm": 0.2, "colour_CIELAB": {"L*": 80, "a*": 0, "b*": -4, "C*": 4}, "sunlight_absorbed_by_an_opaque_piece_percent": 34, "daylight_through_a_10_nm_film_percent": 21, "width_of_hyperbolic_range_eV": 0.0, "absorption_of_a_small_sphere_in_water_um2_per_um3": {"400 to 700 nm": 14, "700 to 1350 nm": 4.6}, "mean_interband_ε2_from_800_to_2500_nm": 45}, "ground_state": {"method": "r²SCAN+rVV10", "program": "dft", "energy_above_hull_meV_per_atom": 27, "magnetic_order": "none"}, "notes_on_the_results": {"notes": ["The free electrons' plasma energy is 4.89 eV (5.1 across c and 4.4 along c). The plasmon is given for light polarised across c, where the crystal conducts best. That polarisation's ε₁ first rises through zero at 9.56 eV, but with an ε₂ of 2.2 that is too damped to count as a plasmon. With such a loss a zero counts only if its width is under a fifth of its energy, and this one's width is 4.18 eV. The lowest zero that is sharp, or has little loss, is the plasmon at 16.92 eV.", "For light polarised across c, the ε₂ of the transitions between bands is already over 1 at 0.3 eV, the lowest energy that is looked at, so no onset is given. A clear window, in which it stays under 1 just above the plasmon, is looked for only where the plasmon lies under 5 eV.", "At 633 nm, depending on the polarisation, it reflects 58% across c and 53% along c, a contrast of 4 points by the unrounded values.", "The absorption of a small sphere of it in water has no strong, clear peak between 0.5 and 5 eV, but rises to 88 μm² per μm³ by 5 eV. The sphere's plasmon needs ε₁ near −3.5 and a small ε₂.", "From 2.02 eV to 2.39 eV, ε₁ is negative for one polarisation and positive for another, and that is the widest of several such stretches. But to count as hyperbolic it has to be larger in size than ε₂ in both, and no such range is 0.05 eV wide. Within that stretch it comes nearest at 2.20 eV, where ε is −4.7 + 21i across c and 1.3 + 19i along c."]}, "run_times": {"this_property": ["r²SCAN+rVV10 single point with independent-particle optics (9 atoms, 288 k-points, 156 bands, k·p interpolation between the k-points): 2.2 min on 4 vCPUs (AMD EPYC)."]}}